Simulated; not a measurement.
{"formula": "Hf2Ge", "space_group": "I4/mcm", "property": "optical response and colour of a metal", "method": {"name": "r²SCAN", "program": "dft", "known_error": "In our tests on 21 metals, its reflectance near 633 nm missed the measured one by 4 percentage points in the median, but by 19 to 28 in copper, TiN and AuAl₂, and in an earlier test by 38 in VN."}, "notes": ["The spectrum is that of independent particles, without local fields or spin–orbit coupling. The free electrons' damping isn't calculated, but taken as 0.1 eV. The transitions between bands are smeared by 0.1 eV, and their lifetimes, which would smooth peaks and dips, are left out.", "A reflectance is a flat surface's at normal incidence, and the colour is that of its mirror reflection in daylight. They and ε are means over polarisations. The film is free-standing and has that mean ε, and the sunlight is AM1.5G. The sphere is far smaller than the wavelength, and a value for a range is a mean over photon energy.", "The lowest plasmon is taken as the first energy at which ε₁ rises through zero with an ε₂ under 2, or under 5 if that zero is sharp. The strongest peak of energy loss can lie far higher. Over 8 eV ε₁ often grazes zero, so the plasmon can be many eV wide, and another zero could have counted. Its energy hasn't been tested against measurement."], "caution": "The crystal's structure or ground state is in some doubt; see the notes after the results.", "structure": {"cell": {"a": 6.606, "c": 5.278}, "sites": [["Hf", "8h", 0.1552, 0.6552, 0], ["Ge", "4a", 0, 0, 0.25]], "relaxed_in": "r²SCAN", "starting_structure": "a calculated one from the Materials Project"}, "values": {"unscreened_plasma_energy_of_free_electrons_eV": 3.82, "least_unscreened_plasma_energy_over_polarisations_eV": 2.87, "polarisation_of_plasmon_and_onset": "along c", "lowest_plasmon_eV": 17.31, "interband_onset_eV": null, "reflectance_percent": {"450 nm": 44, "550 nm": 44, "633 nm": 47, "650 nm": 47}, "permittivity_at_633_nm": {"ε1": 4.7, "ε2": 15}, "interband_ε2": {"0.5 eV": 37, "0.75 eV": 24, "1 eV": 20, "1.25 eV": 19, "1.5 eV": 19, "2 eV": 15, "3 eV": 15, "5 eV": 9.5}, "colour_CIELAB": {"L*": 73, "a*": 1, "b*": 1, "C*": 1}, "sunlight_absorbed_by_an_opaque_piece_percent": 48, "daylight_through_a_10_nm_film_percent": 29, "width_of_hyperbolic_range_eV": 0.0, "absorption_of_a_small_sphere_in_water_um2_per_um3": {"400 to 700 nm": 13, "700 to 1350 nm": 5.5}, "mean_interband_ε2_from_800_to_2500_nm": 22}, "ground_state": {"method": "r²SCAN", "program": "dft", "energy_above_hull_meV_per_atom": 0, "magnetic_order": "none"}, "notes_on_the_results": {"notes": ["The DFT code found the electrons' ground state again for the spectrum, with its own PAW datasets, at the structure that an earlier build had relaxed. The spectrum's ε₁ includes, at each photon energy, the part from the empty bands above those that are summed, and from the atoms' cores where their datasets allow that.", "The free electrons' plasma energy is 3.82 eV (2.9 across c and 5.2 along c). The plasmon is given for light polarised along c, where the crystal conducts best. That polarisation's ε₁ first rises through zero at 2.11 eV, but with an ε₂ of 12 that is too damped to count as a plasmon. The lowest zero that is sharp, or has little loss, is the plasmon at 17.31 eV.", "Up to 8 eV, the mean ε₂ of the transitions between bands has a local peak of 13 at 6.4 eV. For light polarised along c, the ε₂ of the transitions between bands is already over 1 at 0.3 eV, the lowest energy that is looked at, so no onset is given. A clear window, in which it stays under 1 just above the plasmon, is looked for only where the plasmon lies under 5 eV.", "At 633 nm, by axis, ε is 7.8 + 16i across c and −1.5 + 13i along c. Depending on the polarisation, it reflects 45% across c and 49% along c, a contrast of 3 points by the unrounded values.", "The absorption of a small sphere of it in water has no strong, clear peak between 0.5 and 5 eV, but rises to 45 μm² per μm³ by 5 eV. The sphere's plasmon needs ε₁ near −3.5 and a small ε₂.", "From 0.53 eV to 2.11 eV, ε₁ is negative for one polarisation and positive for another, and that is the widest of several such stretches. But to count as hyperbolic it has to be larger in size than ε₂ in both, and no such range is 0.05 eV wide. Within that stretch it comes nearest at 1.24 eV, where ε is 13 + 20i across c and −11 + 18i along c.", "ε₁ only grazes zero at the plasmon of 17.31 eV, so a small change in ε₁ would remove that crossing. At energies just above the plasmon it stays under 0.02, and it turns negative again at 17.42 eV. Its widest positive stretch after that is from 18.57 eV to the spectrum's end, at 24.00 eV.", "The remaining notes are on the crystal's structure and ground state.", "Learned potentials relaxed some other structures of this formula and put them higher, and DFT didn't calculate them, so one may still be lower."]}, "run_times": {"this_property": ["r²SCAN single point with independent-particle optics (6 atoms, 8×8×8 k-mesh, 55 empty bands, k·p interpolation between the k-points): 22 s on 16 vCPUs (Intel Xeon)."]}}